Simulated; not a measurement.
{"formula": "LaNi2Al2", "space_group": "Fddd", "property": "orbital make-up of the electronic states", "method": {"name": "r²SCAN, with Löwdin's projections of the states", "program": "our DFT code", "known_error": "In our tests on 61 crystals, our DFT code and VASP agreed within 0.05 eV on a centre and 1 point on a share nine times in ten, but another choice of orbitals often changes a share by 10 to 60% of itself, and typically moves a centre by 0.1 eV, or by 0.3 for an early metal's d and 0.7 for a metal's p."}, "notes": ["Our DFT code projects the states on free atoms' orbitals, made orthogonal by Löwdin's method, and our own script averages over energy, so counts and shares are approximate.", "A shell's centre is the mean energy of the middle 80% of its filled states, over all its element's atoms, and its marks are the means around their 10% and 90% points. Its count includes its share of the bonds, so a formally empty shell has one too.", "Energies are from the Fermi level, and states are counted down to −12 eV, or −17 for La 5d and Al 3p. A shell may have gaps between its marks, so its centre is a mean and needn't be a level. Weight in a distant band can pull a mark far out, and the centre too.", "Densities of states are of both spins, and are converged to about 5%, except beside narrow peaks and in dips. Those at the Fermi level are averaged over about 0.1 eV, so beside a steep edge they take in its tail.", "The rest of the states lies in shells that aren't named, such as most elements' outer s, or in no orbital, as between the atoms. Most metals' empty p shells aren't projected on, so their neighbours' counts and shares take in part of that weight.", "The d shell of La is wide enough to take in part of the neighbours' states, so its weight in the filled states and at the Fermi level can be too high.", "The f shell of La is empty in the free atom, so its count is mixed in from other states, and its weight in the filled states and at the Fermi level depends much on the projection."], "values": {"filled_shells": {"La 5d": {"electrons_per_atom": 2.3, "centre_eV": -2.48, "lower_mark_eV": -5.9, "upper_mark_eV": -0.3}, "La 4f": {"electrons_per_atom": 0.2, "centre_eV": -1.86, "lower_mark_eV": -3.9, "upper_mark_eV": -0.3}, "Ni 3d": {"electrons_per_atom": 8.9, "centre_eV": -2.02, "lower_mark_eV": -3.0, "upper_mark_eV": -1.0}, "Al 3p": {"electrons_per_atom": 2.3, "centre_eV": -2.81, "lower_mark_eV": -7.0, "upper_mark_eV": -0.5}}, "states_at_the_fermi_level_per_eV_per_atom": 0.63, "mean_states_per_eV_per_atom_in_ranges_from_the_fermi_level": {"−1.5 to 0 eV": 0.76, "−0.3 to 0 eV": 0.77, "0 to 0.3 eV": 0.66, "0 to 1.5 eV": 0.54}, "shares_at_the_fermi_level_percent": {"Ni 3d": 32, "Al 3p": 28, "La 5d": 28, "La 4f": 2, "the rest": 10}, "states_at_the_fermi_level_per_eV_per_atom_of_its_element": {"La 5d": 0.88, "La 4f": 0.075, "Ni 3d": 0.51, "Al 3p": 0.44}}, "structure": {"origin_choice": 2, "cell": {"a": 5.222, "b": 10.713, "c": 12.853}, "sites": [["La", "8a", 0.125, 0.125, 0.125], ["Ni", "16g", 0.125, 0.125, 0.5227], ["Al", "16f", 0.125, 0.4345, 0.125]], "relaxed_in": "r²SCAN", "starting_structure": "a calculated one from the Alexandria database"}, "ground_state": {"method": "r²SCAN", "program": "our DFT code", "energy_above_hull_meV_per_atom": 76, "magnetic_order": "none"}, "notes_on_the_results": {"notes": ["Within 1.5 eV of the Fermi level the density of states, per eV and atom and averaged over about 0.1 eV, is highest (1.88) at the lower end of that range. Within 1.5 eV of the Fermi level it is lowest (0.19) at −0.90 eV."]}, "run_times": {"this_property": ["Our DFT code, r²SCAN single point with density of states (10 atoms, 8×8×8 k-mesh, 15×15×15 k-mesh for the density of states): 30 s on 16 vCPUs (AMD EPYC)."]}}